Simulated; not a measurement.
{"formula": "Y2MnFe", "space_group": "R3m", "property": "Bader charges", "method": {"name": "r²SCAN+rVV10, with Bader's analysis of the density", "program": "our DFT code", "known_error": "In our tests on over 100 crystals, our DFT code's and VASP's mean charges of an element differed by 0.01 e in the median, and by about 0.3 e at most, in perchlorates, where our DFT code's match a calculation with all the electrons."}, "notes": ["A Bader charge is not an oxidation state: in a salt it's usually smaller, and in an alloy it also counts how the atoms share the space.", "Our own script averages the atoms' charges, and gives any maximum of the density on a bond between two like atoms of a non-metal or metalloid to those atoms.", "Electrons between the atoms, as in an electride, count as an atom's unless the density has a maximum there.", "The remaining notes are on the crystal's structure and ground state.", "r²SCAN puts the magnetic metals Cr, Fe and Co too low in energy beside many of their compounds, so one that has been made can seem unstable, most of all where that element is among its competing phases.", "r²SCAN+rVV10 can give a metal moments that are too large, or that the real one lacks, and can choose the wrong order."], "caution": "The crystal's structure or ground state is in some doubt; see the notes after the results.", "structure": {"cell": {"a": 3.887, "c": 21.746}, "sites": [["Y", "3a", 0, 0, 0], ["Y", "3a", 0, 0, 0.1892], ["Mn", "3a", 0, 0, 0.4258], ["Fe", "3a", 0, 0, 0.7654]], "relaxed_in": "r²SCAN+rVV10", "starting_structure": "a calculated one from the Alexandria database"}, "values": {"mean_charges_e": {"Y": 1.05, "Mn": -0.9, "Fe": -1.21}, "mean_basin_volumes_Å3": {"Y": 25.6, "Mn": 21.7, "Fe": 21.8}}, "ground_state": {"method": "r²SCAN+rVV10", "program": "our DFT code", "energy_above_hull_meV_per_atom": 219, "magnetic_order": "ferrimagnetic", "kind_of_order_is_decided_in_this_method": false}, "notes_on_the_results": {"notes": ["The remaining notes are on the crystal's structure and ground state.", "The magnetic order is undecided, since the lowest states are too close to rank with confidence."]}, "run_times": {"this_property": ["Our DFT code, r²SCAN+rVV10 single point with Bader charges (4 atoms, 2,704 k-points, spin-polarised): 51 s on 16 vCPUs (AMD EPYC)."]}}